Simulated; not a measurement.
{"formula": "ZrTiO4", "space_group": "P2_1/c", "property": "orbital make-up of the electronic states", "method": {"name": "r²SCAN, with Löwdin's projections of the states", "program": "our DFT code", "known_error": "In our tests on 61 crystals, our DFT code and VASP agreed within 0.05 eV on a centre and 1 point on a share nine times in ten, but another choice of orbitals often changes a share by 10 to 60% of itself, and typically moves a centre by 0.1 eV, or by 0.3 for an early metal's d and 0.7 for a metal's p."}, "notes": ["Our DFT code projects the states on free atoms' orbitals, made orthogonal by Löwdin's method, and our own script averages over energy, so counts and shares are approximate.", "A shell's centre is the mean energy of the middle 80% of its filled states, over all its element's atoms, and its marks are the means around their 10% and 90% points. Its count includes its share of the bonds, so a formally empty shell has one too.", "What a shell has below the lowest energy that is counted, as in the 2s bands of N, O and F, is left out, so its count can be short.", "Energies are from the valence-band top, and states are counted down to −12 eV. A shell may have gaps between its marks, so its centre is a mean and needn't be a level. Weight in a distant band can pull a mark far out, and the centre too.", "The shares of the highest filled and the lowest empty state are means over any states that are degenerate with them. Those within 0.3 eV can differ, since a flatter band nearby can outweigh that state.", "The rest of the states lies in shells that aren't named, such as most elements' outer s, or in no orbital, as between the atoms. Most metals' empty p shells aren't projected on, so their neighbours' counts and shares take in part of that weight.", "The remaining notes are on the crystal's structure and ground state.", "The gap in r²SCAN is typically 20 to 30% too narrow, by our tests."], "values": {"filled_shells": {"Zr 4d": {"electrons_per_atom": 1.7, "centre_eV": -3.65, "lower_mark_eV": -4.8, "upper_mark_eV": -1.7}, "Ti 3d": {"electrons_per_atom": 1.9, "centre_eV": -3.41, "lower_mark_eV": -4.6, "upper_mark_eV": -1.6}, "O 2p": {"electrons_per_atom": 4.9, "centre_eV": -2.57, "lower_mark_eV": -4.4, "upper_mark_eV": -0.9}}, "shares_within_0.3_eV_of_the_valence_band_top_percent": {"O 2p": 97, "Ti 3d": 1, "Zr 4d": 1, "the rest": 1}, "shares_within_0.3_eV_of_the_conduction_band_bottom_percent": {"Ti 3d": 87, "Zr 4d": 7, "O 2p": 5, "the rest": 1}, "shares_of_the_highest_filled_state_percent": {"O 2p": 97, "Ti 3d": 2, "Zr 4d": 1}, "shares_of_the_lowest_empty_state_percent": {"Ti 3d": 90, "Zr 4d": 7, "O 2p": 2, "the rest": 1}}, "structure": {"cell": {"a": 5.624, "b": 4.756, "c": 5.64, "beta": 112.87}, "sites": [["Zr", "2a", 0, 0, 0], ["Ti", "2d", 0.5, 0, 0.5], ["O", "4e", 0.164, 0.1785, 0.365], ["O", "4e", 0.3621, 0.7042, 0.6685]], "relaxed_in": "r²SCAN", "starting_structure": "a calculated one from the Alexandria database"}, "ground_state": {"method": "r²SCAN", "program": "our DFT code", "energy_above_hull_meV_per_atom": 60, "magnetic_order": "none"}, "notes_on_the_results": {"notes": ["The remaining notes are on the crystal's structure and ground state.", "Another structure of this formula, one from Alexandria in space group P2/c, lies 55 meV per atom below the crystal."]}, "run_times": {"this_property": ["Our DFT code, r²SCAN single point with density of states (12 atoms, 150 k-points, 1,452-point k-mesh for the density of states): 19 s on 16 vCPUs (AMD EPYC)."]}}